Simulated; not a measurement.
{"material": "amorphous Y₀.₇Ge₀.₃O₁.₆₅ on GaN", "family": "amorphous insulators on GaN and silicon carbide", "design": {"channel": "GaN", "host": "Y", "guest": "Ge", "share": 0.3, "nitrogen": 0}, "what": "one periodic stack of amorphous Y₀.₇Ge₀.₃O₁.₆₅ and GaN(0001), with two interfaces", "formula": "Ga120Y28Ge12H18N120O75", "method": "Quenched from the melt with the learned potential PET-MAD, and partly relaxed in r²SCAN with the channel's inner planes held. The barriers use this stack's line-up, HSE06 edges for the channel, and dielectric-dependent PBE0 edges for the vibrating glass. The channel is two mirrored halves, whose backs are capped with hydrogen and face each other across a gap.", "check_against_measurements": {"summary": "Barriers for holes were compared with 18 photoemission values from three groups, mostly of simple oxides on GaN. A change of insulator within one group's values was 0.63 eV off, against 1.03 eV for predicting no change, but among the metal oxides alone it was hardly better than predicting no change. Barriers for electrons failed the same check (1.6 eV off, no better than no change), and oxynitrides, the interface's own dipole and the other properties are unchecked.", "properties": {"barrier for holes": {"bar": "missed, with an error in a change of 0.63 eV, where 0.5 was allowed and predicting no change gives 1.03", "least_change_taken_as_resolved": "0.65 eV"}}, "failed": {"barrier for electrons": "an error in a change of 1.63 eV, against a bar of 0.50 and 1.60 for predicting no change"}}, "known_limit": "Against 12 measured cases on GaN and SiC, ten of this method's conduction edges were within about 0.8 eV, as often high as low. MgO's was about 3 eV too low, and that of an oxide of Al and Ti 1.5 eV too high. So a change in the barrier for electrons between insulators was no better than predicting none.", "caveats": ["By our own rule, a cell is partly crystallised if its cations' strongest Bragg peak is over half a perfect crystal's. Glassy ones have 0.15 to 0.4 of it, and some lie between.", "The hybrid's gaps of these glasses can miss those of real films by about 2 eV either way. Silica's is 9.9 eV against a measured 8.9 (Afanas'ev and Stesmans, 2000), and MgO's barriers on GaN are 2.3 eV for holes and 0.1 for electrons, against a measured 1.2 and 2.8 (Supardan and colleagues, 2019)."], "quench_ps": 13.8, "partly_crystallised": false, "strongest_bragg_peak_of_the_cations": 0.272, "barriers_ev": {"electrons": 1.238, "holes": 1.497}, "r2scan_gap_at_one_k_point_ev": 2.274, "largest_force_left_ev_angstrom": 0.095, "structure_from_learned_potential": {"lattice_angstrom": [[9.567, 5.524, 0.0], [-9.567, 5.524, 0.0], [0.0, 0.0, 46.027]], "sites_fractional": [["Ga", 0.9951, 0.4936, 0.6125], ["Ga", 0.1569, 0.8266, 0.6105], ["Ga", 0.0023, 0.0061, 0.6093], ["Ga", 0.1709, 0.335, 0.6107], ["Ga", 0.3361, 0.6664, 0.61], ["Ga", 0.3313, 0.1591, 0.6117], ["Ga", 0.5011, 0.4954, 0.6099], ["Ga", 0.6759, 0.8308, 0.6106], ["Ga", 0.4941, 0.9905, 0.6059], ["Ga", 0.6623, 0.3252, 0.6095], ["Ga", 0.8288, 0.657, 0.6061], ["Ga", 0.8271, 0.1609, 0.6089], ["N", 0.1633, 0.6613, 0.5972], ["N", 0.3264, 0.9923, 0.5954], ["N", 0.171, 0.1687, 0.5961], ["N", 0.335, 0.4989, 0.5959], ["N", 0.5052, 0.8285, 0.5954], ["N", 0.4975, 0.3266, 0.5964], ["N", 0.6636, 0.6608, 0.5945], ["N", 0.8337, 0.0003, 0.5953], ["N", 0.663, 0.1611, 0.595], ["N", 0.8305, 0.4882, 0.595], ["N", 0.9951, 0.8335, 0.5955], ["N", 0.9982, 0.3282, 0.5973], ["Ga", 0.166, 0.6658, 0.5542], ["Ga", 0.3315, 0.9993, 0.5532], ["Ga", 0.1677, 0.1674, 0.5537], ["Ga", 0.3336, 0.4998, 0.5536], ["Ga", 0.5009, 0.8317, 0.5531], ["Ga", 0.4995, 0.3323, 0.5537], ["Ga", 0.6656, 0.666, 0.5528], ["Ga", 0.8332, 0.9997, 0.5531], ["Ga", 0.6668, 0.1667, 0.5527], ["Ga", 0.8334, 0.4976, 0.553], ["Ga", 0.0, 0.8341, 0.5532], ["Ga", 0.0002, 0.3332, 0.5541], ["N", 0.0, 0.5, 0.5393], ["N", 0.1667, 0.8333, 0.5393], ["N", 0.0, 0.0, 0.5393], ["N", 0.1667, 0.3333, 0.5393], ["N", 0.3333, 0.6667, 0.5393], ["N", 0.3333, 0.1667, 0.5393], ["N", 0.5, 0.5, 0.5393], ["N", 0.6667, 0.8333, 0.5393], ["N", 0.5, 0.0, 0.5393], ["N", 0.6667, 0.3333, 0.5393], ["N", 0.8333, 0.6667, 0.5393], ["N", 0.8333, 0.1667, 0.5393], ["Ga", 0.0, 0.5, 0.4967], ["Ga", 0.1667, 0.8333, 0.4967], ["Ga", 0.0, 0.0, 0.4967], ["Ga", 0.1667, 0.3333, 0.4967], ["Ga", 0.3333, 0.6667, 0.4967], ["Ga", 0.3333, 0.1667, 0.4967], ["Ga", 0.5, 0.5, 0.4967], ["Ga", 0.6667, 0.8333, 0.4967], ["Ga", 0.5, 0.0, 0.4967], ["Ga", 0.6667, 0.3333, 0.4967], ["Ga", 0.8333, 0.6667, 0.4967], ["Ga", 0.8333, 0.1667, 0.4967], ["N", 0.1667, 0.6667, 0.4828], ["N", 0.3333, 1.0, 0.4828], ["N", 0.1667, 0.1667, 0.4828], ["N", 0.3333, 0.5, 0.4828], ["N", 0.5, 0.8333, 0.4828], ["N", 0.5, 0.3333, 0.4828], ["N", 0.6667, 0.6667, 0.4828], ["N", 0.8333, 1.0, 0.4828], ["N", 0.6667, 0.1667, 0.4828], ["N", 0.8333, 0.5, 0.4828], ["N", 0.0, 0.8333, 0.4828], ["N", 1.0, 0.3333, 0.4828], ["Ga", 0.1667, 0.6667, 0.4403], ["Ga", 0.3333, 1.0, 0.4403], ["Ga", 0.1667, 0.1667, 0.4403], ["Ga", 0.3333, 0.5, 0.4403], ["Ga", 0.5, 0.8333, 0.4403], ["Ga", 0.5, 0.3333, 0.4403], ["Ga", 0.6667, 0.6667, 0.4403], ["Ga", 0.8333, 1.0, 0.4403], ["Ga", 0.6667, 0.1667, 0.4403], ["Ga", 0.8333, 0.5, 0.4403], ["Ga", 0.0, 0.8333, 0.4403], ["Ga", 1.0, 0.3333, 0.4403], ["N", 0.0, 0.5, 0.4264], ["N", 0.1667, 0.8333, 0.4264], ["N", 0.0, 0.0, 0.4264], ["N", 0.1667, 0.3333, 0.4264], ["N", 0.3333, 0.6667, 0.4264], ["N", 0.3333, 0.1667, 0.4264], ["N", 0.5, 0.5, 0.4264], ["N", 0.6667, 0.8333, 0.4264], ["N", 0.5, 0.0, 0.4264], ["N", 0.6667, 0.3333, 0.4264], ["N", 0.8333, 0.6667, 0.4264], ["N", 0.8333, 0.1667, 0.4264], ["Ga", 0.0, 0.5, 0.3839], ["Ga", 0.1667, 0.8333, 0.3839], ["Ga", 0.0, 0.0, 0.3839], ["Ga", 0.1667, 0.3333, 0.3839], ["Ga", 0.3333, 0.6667, 0.3839], ["Ga", 0.3333, 0.1667, 0.3839], ["Ga", 0.5, 0.5, 0.3839], ["Ga", 0.6667, 0.8333, 0.3839], ["Ga", 0.5, 0.0, 0.3839], ["Ga", 0.6667, 0.3333, 0.3839], ["Ga", 0.8333, 0.6667, 0.3839], ["Ga", 0.8333, 0.1667, 0.3839], ["N", 0.1667, 0.6667, 0.37], ["N", 0.3333, 1.0, 0.37], ["N", 0.1667, 0.1667, 0.37], ["N", 0.3333, 0.5, 0.37], ["N", 0.5, 0.8333, 0.37], ["N", 0.5, 0.3333, 0.37], ["N", 0.6667, 0.6667, 0.37], ["N", 0.8333, 1.0, 0.37], ["N", 0.6667, 0.1667, 0.37], ["N", 0.8333, 0.5, 0.37], ["N", 0.0, 0.8333, 0.37], ["N", 1.0, 0.3333, 0.37], ["H", 0.3333, 1.0, 0.3478], ["H", 0.1667, 0.1667, 0.3478], ["H", 0.3333, 0.5, 0.3478], ["H", 0.5, 0.8333, 0.3478], ["H", 0.6667, 0.6667, 0.3478], ["H", 0.6667, 0.1667, 0.3478], ["H", 0.8333, 0.5, 0.3478], ["H", 0.0, 0.8333, 0.3478], ["H", 1.0, 0.3333, 0.3478], ["Ga", 0.9989, 0.5035, 0.0016], ["Ga", 0.1653, 0.8382, 0.9994], ["Ga", 0.0005, 0.0033, 0.9983], ["Ga", 0.1669, 0.3371, 0.9974], ["Ga", 0.3356, 0.671, 0.9987], ["Ga", 0.3304, 0.172, 0.0039], ["Ga", 0.5007, 0.5072, 0.9987], ["Ga", 0.667, 0.8427, 0.0011], ["Ga", 0.4982, 0.0025, 0.0017], ["Ga", 0.6649, 0.3374, 0.0015], ["Ga", 0.8326, 0.6731, 0.0041], ["Ga", 0.8305, 0.1745, 0.9993], ["N", 0.1671, 0.6722, 0.0128], ["N", 0.3304, 0.0022, 0.0147], ["N", 0.1619, 0.1704, 0.014], ["N", 0.3324, 0.5027, 0.0134], ["N", 0.497, 0.8368, 0.0147], ["N", 0.5004, 0.3402, 0.0141], ["N", 0.6648, 0.6729, 0.0144], ["N", 0.8367, 0.009, 0.0136], ["N", 0.6636, 0.1707, 0.0145], ["N", 0.8319, 0.5026, 0.0152], ["N", 0.0024, 0.8397, 0.0144], ["N", 0.0008, 0.3375, 0.0133], ["Ga", 0.1676, 0.6679, 0.0559], ["Ga", 0.3328, 0.9995, 0.0569], ["Ga", 0.1646, 0.1673, 0.0563], ["Ga", 0.3329, 0.4999, 0.0556], ["Ga", 0.4992, 0.8331, 0.0566], ["Ga", 0.5007, 0.3352, 0.0567], ["Ga", 0.6652, 0.667, 0.0567], ["Ga", 0.8344, 0.0015, 0.0559], ["Ga", 0.6668, 0.167, 0.0567], ["Ga", 0.8334, 0.4998, 0.0572], ["Ga", 0.0016, 0.8354, 0.0567], ["Ga", 0.0007, 0.3333, 0.0559], ["N", 0.0, 0.5, 0.0703], ["N", 0.1667, 0.8333, 0.0703], ["N", 0.0, 0.0, 0.0703], ["N", 0.1667, 0.3333, 0.0703], ["N", 0.3333, 0.6667, 0.0703], ["N", 0.3333, 0.1667, 0.0703], ["N", 0.5, 0.5, 0.0703], ["N", 0.6667, 0.8333, 0.0703], ["N", 0.5, 0.0, 0.0703], ["N", 0.6667, 0.3333, 0.0703], ["N", 0.8333, 0.6667, 0.0703], ["N", 0.8333, 0.1667, 0.0703], ["Ga", 0.0, 0.5, 0.1129], ["Ga", 0.1667, 0.8333, 0.1129], ["Ga", 0.0, 0.0, 0.1129], ["Ga", 0.1667, 0.3333, 0.1129], ["Ga", 0.3333, 0.6667, 0.1129], ["Ga", 0.3333, 0.1667, 0.1129], ["Ga", 0.5, 0.5, 0.1129], ["Ga", 0.6667, 0.8333, 0.1129], ["Ga", 0.5, 0.0, 0.1129], ["Ga", 0.6667, 0.3333, 0.1129], ["Ga", 0.8333, 0.6667, 0.1129], ["Ga", 0.8333, 0.1667, 0.1129], ["N", 0.1667, 0.6667, 0.1268], ["N", 0.3333, 1.0, 0.1268], ["N", 0.1667, 0.1667, 0.1268], ["N", 0.3333, 0.5, 0.1268], ["N", 0.5, 0.8333, 0.1268], ["N", 0.5, 0.3333, 0.1268], ["N", 0.6667, 0.6667, 0.1268], ["N", 0.8333, 1.0, 0.1268], ["N", 0.6667, 0.1667, 0.1268], ["N", 0.8333, 0.5, 0.1268], ["N", 0.0, 0.8333, 0.1268], ["N", 1.0, 0.3333, 0.1268], ["Ga", 0.1667, 0.6667, 0.1693], ["Ga", 0.3333, 1.0, 0.1693], ["Ga", 0.1667, 0.1667, 0.1693], ["Ga", 0.3333, 0.5, 0.1693], ["Ga", 0.5, 0.8333, 0.1693], ["Ga", 0.5, 0.3333, 0.1693], ["Ga", 0.6667, 0.6667, 0.1693], ["Ga", 0.8333, 1.0, 0.1693], ["Ga", 0.6667, 0.1667, 0.1693], ["Ga", 0.8333, 0.5, 0.1693], ["Ga", 0.0, 0.8333, 0.1693], ["Ga", 1.0, 0.3333, 0.1693], ["N", 0.0, 0.5, 0.1832], ["N", 0.1667, 0.8333, 0.1832], ["N", 0.0, 0.0, 0.1832], ["N", 0.1667, 0.3333, 0.1832], ["N", 0.3333, 0.6667, 0.1832], ["N", 0.3333, 0.1667, 0.1832], ["N", 0.5, 0.5, 0.1832], ["N", 0.6667, 0.8333, 0.1832], ["N", 0.5, 0.0, 0.1832], ["N", 0.6667, 0.3333, 0.1832], ["N", 0.8333, 0.6667, 0.1832], ["N", 0.8333, 0.1667, 0.1832], ["Ga", 0.0, 0.5, 0.2257], ["Ga", 0.1667, 0.8333, 0.2257], ["Ga", 0.0, 0.0, 0.2257], ["Ga", 0.1667, 0.3333, 0.2257], ["Ga", 0.3333, 0.6667, 0.2257], ["Ga", 0.3333, 0.1667, 0.2257], ["Ga", 0.5, 0.5, 0.2257], ["Ga", 0.6667, 0.8333, 0.2257], ["Ga", 0.5, 0.0, 0.2257], ["Ga", 0.6667, 0.3333, 0.2257], ["Ga", 0.8333, 0.6667, 0.2257], ["Ga", 0.8333, 0.1667, 0.2257], ["N", 0.1667, 0.6667, 0.2396], ["N", 0.3333, 1.0, 0.2396], ["N", 0.1667, 0.1667, 0.2396], ["N", 0.3333, 0.5, 0.2396], ["N", 0.5, 0.8333, 0.2396], ["N", 0.5, 0.3333, 0.2396], ["N", 0.6667, 0.6667, 0.2396], ["N", 0.8333, 1.0, 0.2396], ["N", 0.6667, 0.1667, 0.2396], ["N", 0.8333, 0.5, 0.2396], ["N", 0.0, 0.8333, 0.2396], ["N", 1.0, 0.3333, 0.2396], ["H", 0.3333, 1.0, 0.2618], ["H", 0.1667, 0.1667, 0.2618], ["H", 0.3333, 0.5, 0.2618], ["H", 0.5, 0.8333, 0.2618], ["H", 0.6667, 0.6667, 0.2618], ["H", 0.6667, 0.1667, 0.2618], ["H", 0.8333, 0.5, 0.2618], ["H", 0.0, 0.8333, 0.2618], ["H", 1.0, 0.3333, 0.2618], ["O", 0.996, 0.6662, 0.8614], ["O", 0.3322, 0.5062, 0.9106], ["O", 0.032, 0.3394, 0.7129], ["O", 0.6842, 0.3637, 0.9598], ["O", 0.0423, 0.933, 0.8856], ["Y", 0.2897, 0.6678, 0.7984], ["O", 0.092, 0.2972, 0.7817], ["O", 0.1774, 0.3483, 0.6512], ["O", 0.7619, 0.3062, 0.7112], ["O", 0.2405, 0.6432, 0.8479], ["O", 0.004, 0.0326, 0.6494], ["O", 0.7151, 0.8214, 0.6493], ["Y", 0.7248, 0.8855, 0.8716], ["Ge", 0.461, 0.4631, 0.8019], ["O", 0.6305, 0.5955, 0.79], ["Ge", 0.3324, 0.0273, 0.9479], ["Y", 0.4216, 0.5268, 0.8675], ["O", 0.5074, 0.4894, 0.6502], ["O", 0.1786, 0.8726, 0.9571], ["O", 0.3745, 0.3709, 0.7707], ["Y", 0.6741, 0.6054, 0.7358], ["O", 0.7712, 0.8201, 0.914], ["O", 0.3334, 0.1487, 0.6517], ["Ge", 0.0815, 0.1027, 0.8751], ["O", 0.0825, 0.079, 0.8375], ["Y", 0.1086, 0.8801, 0.8411], ["Y", 0.5566, 0.2088, 0.7322], ["O", 0.9342, 0.1111, 0.8858], ["O", 0.268, 0.7666, 0.7034], ["Ge", 0.635, 0.1285, 0.664], ["O", 0.2454, 0.2319, 0.887], ["O", 0.209, 0.7021, 0.9024], ["O", 0.6609, 0.868, 0.9624], ["O", 0.6681, 0.283, 0.8809], ["O", 0.9154, 0.396, 0.7661], ["Y", 0.9632, 0.8174, 0.9268], ["O", 0.6305, 0.0054, 0.8507], ["O", 0.5519, 0.062, 0.6981], ["O", 0.7924, 0.102, 0.7654], ["O", 0.4922, 0.9905, 0.646], ["O", 0.833, 0.6313, 0.6446], ["Y", 0.756, 0.5112, 0.8693], ["Ge", 0.9223, 0.3937, 0.7279], ["Ge", 0.1722, 0.0649, 0.7234], ["O", 0.9829, 0.4746, 0.6527], ["O", 0.3866, 0.5508, 0.8189], ["Ge", 0.368, 0.9861, 0.7887], ["O", 0.6966, 0.0517, 0.9056], ["O", 0.0904, 0.8979, 0.7078], ["O", 0.2464, 0.5958, 0.7524], ["O", 0.1302, 0.0606, 0.7589], ["O", 0.5064, 0.5142, 0.9587], ["O", 0.9065, 0.7596, 0.8115], ["Y", 0.225, 0.3986, 0.7396], ["O", 0.1735, 0.3428, 0.9574], ["Y", 0.7999, 0.4861, 0.6778], ["Y", 0.8155, 0.2162, 0.8653], ["Y", 0.9297, 0.8237, 0.6678], ["O", 0.2526, 0.0228, 0.806], ["Y", 0.4343, 0.2096, 0.8698], ["O", 0.3472, 0.1221, 0.7133], ["O", 0.306, 0.8835, 0.7576], ["O", 0.988, 0.9825, 0.9583], ["O", 0.7948, 0.4804, 0.8218], ["O", 0.9945, 0.5568, 0.7106], ["O", 0.8115, 0.669, 0.7009], ["O", 0.8059, 0.1832, 0.96], ["O", 0.157, 0.1976, 0.7058], ["Y", 0.5311, 0.6746, 0.6721], ["Ge", 0.735, 0.723, 0.8168], ["O", 0.4811, 0.0245, 0.9617], ["Y", 0.1777, 0.5615, 0.6788], ["Ge", 0.9055, 0.6008, 0.7965], ["Y", 0.311, 0.9538, 0.6768], ["O", 0.5125, 0.7447, 0.8843], ["O", 0.8562, 0.5755, 0.9134], ["Y", 0.5314, 0.698, 0.9333], ["O", 0.6719, 0.6502, 0.8517], ["O", 0.5226, 0.4257, 0.8903], ["Ge", 0.1031, 0.6005, 0.8731], ["O", 0.3404, 0.6705, 0.9591], ["O", 0.4215, 0.3334, 0.8286], ["Y", 0.1964, 0.1818, 0.7979], ["O", 0.5032, 0.7995, 0.7779], ["O", 0.322, 0.1675, 0.9637], ["O", 0.0889, 0.682, 0.7945], ["O", 0.9838, 0.5092, 0.9606], ["Y", 0.373, 0.323, 0.6798], ["O", 0.1315, 0.8279, 0.65], ["O", 0.4145, 0.1186, 0.916], ["Y", 0.6423, 0.9917, 0.8014], ["Y", 0.3523, 0.3399, 0.9312], ["Y", 0.4376, 0.7862, 0.7344], ["Y", 0.8383, 0.031, 0.9368], ["Y", 0.4067, 0.8605, 0.8657], ["O", 0.5664, 0.4008, 0.7138], ["Y", 0.6406, 0.1784, 0.9292], ["O", 0.7461, 0.8817, 0.8211], ["O", 0.3089, 0.9853, 0.8638], ["O", 0.854, 0.2217, 0.8192], ["Y", 0.0005, 0.1974, 0.6731], ["O", 0.8482, 0.668, 0.9644], ["O", 0.5322, 0.1228, 0.7784], ["Ge", 0.835, 0.517, 0.9488], ["O", 0.3958, 0.8892, 0.8163], ["O", 0.3342, 0.5007, 0.6998], ["O", 0.3546, 0.6778, 0.6499], ["O", 0.7933, 0.1415, 0.6519], ["Ge", 0.915, 0.2485, 0.7835], ["O", 0.5878, 0.7306, 0.7181], ["O", 0.866, 0.6186, 0.7601], ["Y", 0.1657, 0.5201, 0.9323], ["O", 0.6522, 0.2904, 0.6516], ["O", 0.0065, 0.4258, 0.8851], ["Y", 0.0969, 0.7355, 0.7399]]}, "structure_after_r2scan": {"lattice_angstrom": [[9.567, 5.524, 0.0], [-9.567, 5.524, 0.0], [0.0, 0.0, 46.027]], "sites_fractional": [["Ga", 0.9981, 0.4954, 0.6118], ["Ga", 0.16, 0.8278, 0.6104], ["Ga", 0.0031, 0.0049, 0.609], ["Ga", 0.1699, 0.3358, 0.6101], ["Ga", 0.3381, 0.667, 0.6092], ["Ga", 0.3337, 0.1601, 0.6118], ["Ga", 0.5007, 0.4961, 0.609], ["Ga", 0.6773, 0.8322, 0.6103], ["Ga", 0.4966, 0.9919, 0.6055], ["Ga", 0.6645, 0.327, 0.6096], ["Ga", 0.8276, 0.6563, 0.6078], ["Ga", 0.8299, 0.1628, 0.6086], ["N", 0.1659, 0.663, 0.5968], ["N", 0.3283, 0.9933, 0.5954], ["N", 0.1724, 0.1692, 0.5963], ["N", 0.3348, 0.4987, 0.5954], ["N", 0.507, 0.8299, 0.595], ["N", 0.4995, 0.3275, 0.5963], ["N", 0.6651, 0.6616, 0.5946], ["N", 0.8357, 0.0015, 0.5951], ["N", 0.6652, 0.163, 0.5949], ["N", 0.8319, 0.4909, 0.5954], ["N", 0.9951, 0.8314, 0.596], ["N", 0.9985, 0.3295, 0.5964], ["Ga", 0.1663, 0.6661, 0.554], ["Ga", 0.3316, 0.9994, 0.5532], ["Ga", 0.1681, 0.1677, 0.5538], ["Ga", 0.3335, 0.4997, 0.5533], ["Ga", 0.5012, 0.8319, 0.553], ["Ga", 0.4997, 0.3323, 0.5537], ["Ga", 0.6662, 0.6661, 0.5529], ["Ga", 0.8334, 1.0, 0.553], ["Ga", 0.6672, 0.1671, 0.5526], ["Ga", 0.8335, 0.4984, 0.5532], ["Ga", 0.9995, 0.8334, 0.5535], ["Ga", 0.0001, 0.3334, 0.5538], ["N", 0.0, 0.5, 0.5393], ["N", 0.1667, 0.8333, 0.5393], ["N", 0.0, 0.0, 0.5393], ["N", 0.1667, 0.3333, 0.5393], ["N", 0.3333, 0.6667, 0.5393], ["N", 0.3333, 0.1667, 0.5393], ["N", 0.5, 0.5, 0.5393], ["N", 0.6667, 0.8333, 0.5393], ["N", 0.5, 0.0, 0.5393], ["N", 0.6667, 0.3333, 0.5393], ["N", 0.8333, 0.6667, 0.5393], ["N", 0.8333, 0.1667, 0.5393], ["Ga", 0.0, 0.5, 0.4967], ["Ga", 0.1667, 0.8333, 0.4967], ["Ga", 0.0, 0.0, 0.4967], ["Ga", 0.1667, 0.3333, 0.4967], ["Ga", 0.3333, 0.6667, 0.4967], ["Ga", 0.3333, 0.1667, 0.4967], ["Ga", 0.5, 0.5, 0.4967], ["Ga", 0.6667, 0.8333, 0.4967], ["Ga", 0.5, 0.0, 0.4967], ["Ga", 0.6667, 0.3333, 0.4967], ["Ga", 0.8333, 0.6667, 0.4967], ["Ga", 0.8333, 0.1667, 0.4967], ["N", 0.1667, 0.6667, 0.4828], ["N", 0.3333, 1.0, 0.4828], ["N", 0.1667, 0.1667, 0.4828], ["N", 0.3333, 0.5, 0.4828], ["N", 0.5, 0.8333, 0.4828], ["N", 0.5, 0.3333, 0.4828], ["N", 0.6667, 0.6667, 0.4828], ["N", 0.8333, 1.0, 0.4828], ["N", 0.6667, 0.1667, 0.4828], ["N", 0.8333, 0.5, 0.4828], ["N", 0.0, 0.8333, 0.4828], ["N", 1.0, 0.3333, 0.4828], ["Ga", 0.1667, 0.6667, 0.4403], ["Ga", 0.3333, 1.0, 0.4403], ["Ga", 0.1667, 0.1667, 0.4403], ["Ga", 0.3333, 0.5, 0.4403], ["Ga", 0.5, 0.8333, 0.4403], ["Ga", 0.5, 0.3333, 0.4403], ["Ga", 0.6667, 0.6667, 0.4403], ["Ga", 0.8333, 1.0, 0.4403], ["Ga", 0.6667, 0.1667, 0.4403], ["Ga", 0.8333, 0.5, 0.4403], ["Ga", 0.0, 0.8333, 0.4403], ["Ga", 1.0, 0.3333, 0.4403], ["N", 0.0, 0.5, 0.4264], ["N", 0.1667, 0.8333, 0.4264], ["N", 0.0, 0.0, 0.4264], ["N", 0.1667, 0.3333, 0.4264], ["N", 0.3333, 0.6667, 0.4264], ["N", 0.3333, 0.1667, 0.4264], ["N", 0.5, 0.5, 0.4264], ["N", 0.6667, 0.8333, 0.4264], ["N", 0.5, 0.0, 0.4264], ["N", 0.6667, 0.3333, 0.4264], ["N", 0.8333, 0.6667, 0.4264], ["N", 0.8333, 0.1667, 0.4264], ["Ga", 0.0, 0.5, 0.3839], ["Ga", 0.1667, 0.8333, 0.3839], ["Ga", 0.0, 0.0, 0.3839], ["Ga", 0.1667, 0.3333, 0.3839], ["Ga", 0.3333, 0.6667, 0.3839], ["Ga", 0.3333, 0.1667, 0.3839], ["Ga", 0.5, 0.5, 0.3839], ["Ga", 0.6667, 0.8333, 0.3839], ["Ga", 0.5, 0.0, 0.3839], ["Ga", 0.6667, 0.3333, 0.3839], ["Ga", 0.8333, 0.6667, 0.3839], ["Ga", 0.8333, 0.1667, 0.3839], ["N", 0.1667, 0.6667, 0.37], ["N", 0.3333, 1.0, 0.37], ["N", 0.1667, 0.1667, 0.37], ["N", 0.3333, 0.5, 0.37], ["N", 0.5, 0.8333, 0.37], ["N", 0.5, 0.3333, 0.37], ["N", 0.6667, 0.6667, 0.37], ["N", 0.8333, 1.0, 0.37], ["N", 0.6667, 0.1667, 0.37], ["N", 0.8333, 0.5, 0.37], ["N", 0.0, 0.8333, 0.37], ["N", 1.0, 0.3333, 0.37], ["H", 0.3333, 1.0, 0.3478], ["H", 0.1667, 0.1667, 0.3478], ["H", 0.3333, 0.5, 0.3478], ["H", 0.5, 0.8333, 0.3478], ["H", 0.6667, 0.6667, 0.3478], ["H", 0.6667, 0.1667, 0.3478], ["H", 0.8333, 0.5, 0.3478], ["H", 0.0, 0.8333, 0.3478], ["H", 1.0, 0.3333, 0.3478], ["Ga", 0.0001, 0.5027, 0.0017], ["Ga", 0.1666, 0.8369, 0.9994], ["Ga", 0.002, 0.0016, 0.9979], ["Ga", 0.1681, 0.3365, 0.9975], ["Ga", 0.3373, 0.6703, 0.9986], ["Ga", 0.3322, 0.1704, 0.0024], ["Ga", 0.5014, 0.5058, 0.9985], ["Ga", 0.6683, 0.8419, 0.0009], ["Ga", 0.5001, 0.0015, 0.0021], ["Ga", 0.6657, 0.3361, 0.0013], ["Ga", 0.8334, 0.672, 0.0039], ["Ga", 0.8322, 0.1734, 0.999], ["N", 0.1685, 0.6713, 0.0129], ["N", 0.3315, 0.0016, 0.0145], ["N", 0.1646, 0.1694, 0.0134], ["N", 0.3337, 0.502, 0.0135], ["N", 0.4988, 0.8359, 0.0148], ["N", 0.5009, 0.3384, 0.0138], ["N", 0.6658, 0.6719, 0.0143], ["N", 0.8385, 0.0082, 0.0134], ["N", 0.6657, 0.1704, 0.0145], ["N", 0.8326, 0.5016, 0.0151], ["N", 0.0035, 0.8383, 0.0143], ["N", 0.0019, 0.3368, 0.0133], ["Ga", 0.1679, 0.6679, 0.0559], ["Ga", 0.3328, 0.9997, 0.0568], ["Ga", 0.1652, 0.1672, 0.0559], ["Ga", 0.333, 0.4999, 0.0556], ["Ga", 0.4994, 0.8329, 0.0567], ["Ga", 0.5004, 0.3348, 0.0564], ["Ga", 0.6653, 0.667, 0.0565], ["Ga", 0.8347, 0.0015, 0.0558], ["Ga", 0.6671, 0.1671, 0.0567], ["Ga", 0.8333, 0.4997, 0.0572], ["Ga", 0.0016, 0.8353, 0.0566], ["Ga", 0.0008, 0.3331, 0.0559], ["N", 0.0, 0.5, 0.0703], ["N", 0.1667, 0.8333, 0.0703], ["N", 0.0, 0.0, 0.0703], ["N", 0.1667, 0.3333, 0.0703], ["N", 0.3333, 0.6667, 0.0703], ["N", 0.3333, 0.1667, 0.0703], ["N", 0.5, 0.5, 0.0703], ["N", 0.6667, 0.8333, 0.0703], ["N", 0.5, 0.0, 0.0703], ["N", 0.6667, 0.3333, 0.0703], ["N", 0.8333, 0.6667, 0.0703], ["N", 0.8333, 0.1667, 0.0703], ["Ga", 0.0, 0.5, 0.1129], ["Ga", 0.1667, 0.8333, 0.1129], ["Ga", 0.0, 0.0, 0.1129], ["Ga", 0.1667, 0.3333, 0.1129], ["Ga", 0.3333, 0.6667, 0.1129], ["Ga", 0.3333, 0.1667, 0.1129], ["Ga", 0.5, 0.5, 0.1129], ["Ga", 0.6667, 0.8333, 0.1129], ["Ga", 0.5, 0.0, 0.1129], ["Ga", 0.6667, 0.3333, 0.1129], ["Ga", 0.8333, 0.6667, 0.1129], ["Ga", 0.8333, 0.1667, 0.1129], ["N", 0.1667, 0.6667, 0.1268], ["N", 0.3333, 1.0, 0.1268], ["N", 0.1667, 0.1667, 0.1268], ["N", 0.3333, 0.5, 0.1268], ["N", 0.5, 0.8333, 0.1268], ["N", 0.5, 0.3333, 0.1268], ["N", 0.6667, 0.6667, 0.1268], ["N", 0.8333, 1.0, 0.1268], ["N", 0.6667, 0.1667, 0.1268], ["N", 0.8333, 0.5, 0.1268], ["N", 0.0, 0.8333, 0.1268], ["N", 1.0, 0.3333, 0.1268], ["Ga", 0.1667, 0.6667, 0.1693], ["Ga", 0.3333, 1.0, 0.1693], ["Ga", 0.1667, 0.1667, 0.1693], ["Ga", 0.3333, 0.5, 0.1693], ["Ga", 0.5, 0.8333, 0.1693], ["Ga", 0.5, 0.3333, 0.1693], ["Ga", 0.6667, 0.6667, 0.1693], ["Ga", 0.8333, 1.0, 0.1693], ["Ga", 0.6667, 0.1667, 0.1693], ["Ga", 0.8333, 0.5, 0.1693], ["Ga", 0.0, 0.8333, 0.1693], ["Ga", 1.0, 0.3333, 0.1693], ["N", 0.0, 0.5, 0.1832], ["N", 0.1667, 0.8333, 0.1832], ["N", 0.0, 0.0, 0.1832], ["N", 0.1667, 0.3333, 0.1832], ["N", 0.3333, 0.6667, 0.1832], ["N", 0.3333, 0.1667, 0.1832], ["N", 0.5, 0.5, 0.1832], ["N", 0.6667, 0.8333, 0.1832], ["N", 0.5, 0.0, 0.1832], ["N", 0.6667, 0.3333, 0.1832], ["N", 0.8333, 0.6667, 0.1832], ["N", 0.8333, 0.1667, 0.1832], ["Ga", 0.0, 0.5, 0.2257], ["Ga", 0.1667, 0.8333, 0.2257], ["Ga", 0.0, 0.0, 0.2257], ["Ga", 0.1667, 0.3333, 0.2257], ["Ga", 0.3333, 0.6667, 0.2257], ["Ga", 0.3333, 0.1667, 0.2257], ["Ga", 0.5, 0.5, 0.2257], ["Ga", 0.6667, 0.8333, 0.2257], ["Ga", 0.5, 0.0, 0.2257], ["Ga", 0.6667, 0.3333, 0.2257], ["Ga", 0.8333, 0.6667, 0.2257], ["Ga", 0.8333, 0.1667, 0.2257], ["N", 0.1667, 0.6667, 0.2396], ["N", 0.3333, 1.0, 0.2396], ["N", 0.1667, 0.1667, 0.2396], ["N", 0.3333, 0.5, 0.2396], ["N", 0.5, 0.8333, 0.2396], ["N", 0.5, 0.3333, 0.2396], ["N", 0.6667, 0.6667, 0.2396], ["N", 0.8333, 1.0, 0.2396], ["N", 0.6667, 0.1667, 0.2396], ["N", 0.8333, 0.5, 0.2396], ["N", 0.0, 0.8333, 0.2396], ["N", 1.0, 0.3333, 0.2396], ["H", 0.3333, 1.0, 0.2618], ["H", 0.1667, 0.1667, 0.2618], ["H", 0.3333, 0.5, 0.2618], ["H", 0.5, 0.8333, 0.2618], ["H", 0.6667, 0.6667, 0.2618], ["H", 0.6667, 0.1667, 0.2618], ["H", 0.8333, 0.5, 0.2618], ["H", 0.0, 0.8333, 0.2618], ["H", 1.0, 0.3333, 0.2618], ["O", 0.9989, 0.6504, 0.8606], ["O", 0.3315, 0.5032, 0.9103], ["O", 0.0277, 0.3022, 0.7161], ["O", 0.6855, 0.3587, 0.9595], ["O", 0.0388, 0.9119, 0.8839], ["Y", 0.2859, 0.6428, 0.7995], ["O", 0.1072, 0.2961, 0.7868], ["O", 0.1658, 0.3528, 0.6502], ["O", 0.7759, 0.3029, 0.7119], ["O", 0.2512, 0.6234, 0.8502], ["O", 0.0076, 0.0268, 0.649], ["O", 0.7174, 0.8233, 0.6488], ["Y", 0.7294, 0.8802, 0.8714], ["Ge", 0.4752, 0.453, 0.8018], ["O", 0.6405, 0.5916, 0.7895], ["Ge", 0.3365, 0.0169, 0.9474], ["Y", 0.4245, 0.5298, 0.8675], ["O", 0.5055, 0.4925, 0.649], ["O", 0.1803, 0.8659, 0.9573], ["O", 0.3954, 0.3634, 0.77], ["Y", 0.6955, 0.6061, 0.7361], ["O", 0.7749, 0.8151, 0.9141], ["O", 0.3471, 0.1513, 0.6516], ["Ge", 0.0845, 0.0846, 0.8747], ["O", 0.0977, 0.0697, 0.8372], ["Y", 0.1146, 0.8632, 0.8385], ["Y", 0.5743, 0.2076, 0.7333], ["O", 0.9383, 0.098, 0.8844], ["O", 0.2755, 0.7585, 0.7018], ["Ge", 0.6442, 0.1329, 0.6635], ["O", 0.2443, 0.2108, 0.889], ["O", 0.2106, 0.6998, 0.9022], ["O", 0.6643, 0.8646, 0.9622], ["O", 0.6711, 0.278, 0.8822], ["O", 0.9212, 0.3812, 0.768], ["Y", 0.9658, 0.8114, 0.9266], ["O", 0.6298, 0.9961, 0.8502], ["O", 0.5642, 0.0687, 0.6972], ["O", 0.8074, 0.0933, 0.7681], ["O", 0.5017, 0.9934, 0.6455], ["O", 0.8255, 0.629, 0.6469], ["Y", 0.757, 0.5038, 0.8699], ["Ge", 0.9331, 0.375, 0.7302], ["Ge", 0.1942, 0.0781, 0.7218], ["O", 0.9915, 0.4861, 0.6518], ["O", 0.3963, 0.5359, 0.8189], ["Ge", 0.3577, 0.9536, 0.7862], ["O", 0.7037, 0.049, 0.9051], ["O", 0.1089, 0.9102, 0.7075], ["O", 0.2499, 0.5613, 0.7549], ["O", 0.1471, 0.1152, 0.7542], ["O", 0.5062, 0.5104, 0.9587], ["O", 0.9105, 0.7501, 0.8112], ["Y", 0.2269, 0.3678, 0.7406], ["O", 0.1746, 0.3413, 0.9575], ["Y", 0.8209, 0.4841, 0.6792], ["Y", 0.8194, 0.2097, 0.8666], ["Y", 0.9424, 0.8236, 0.6684], ["O", 0.2313, 0.9904, 0.7983], ["Y", 0.4373, 0.2034, 0.8704], ["O", 0.3679, 0.1236, 0.7143], ["O", 0.2904, 0.8415, 0.7566], ["O", 0.9929, 0.9797, 0.958], ["O", 0.7859, 0.4679, 0.8223], ["O", 0.0154, 0.5352, 0.7115], ["O", 0.866, 0.6742, 0.7057], ["O", 0.8105, 0.1794, 0.9596], ["O", 0.1868, 0.204, 0.6999], ["Y", 0.5359, 0.6778, 0.6718], ["Ge", 0.741, 0.7165, 0.8171], ["O", 0.4854, 0.0183, 0.9622], ["Y", 0.1864, 0.5514, 0.6777], ["Ge", 0.9103, 0.5872, 0.7986], ["Y", 0.3235, 0.9509, 0.6774], ["O", 0.5175, 0.7433, 0.8849], ["O", 0.8591, 0.5712, 0.9135], ["Y", 0.5344, 0.6947, 0.9333], ["O", 0.6748, 0.6437, 0.8518], ["O", 0.5193, 0.4195, 0.8902], ["Ge", 0.1082, 0.5899, 0.8735], ["O", 0.3443, 0.6692, 0.9591], ["O", 0.4307, 0.3154, 0.827], ["Y", 0.2152, 0.1775, 0.7989], ["O", 0.5023, 0.7857, 0.7778], ["O", 0.3318, 0.1634, 0.9619], ["O", 0.0906, 0.6613, 0.8012], ["O", 0.9855, 0.5073, 0.9607], ["Y", 0.404, 0.3275, 0.6801], ["O", 0.1391, 0.8322, 0.65], ["O", 0.4157, 0.086, 0.914], ["Y", 0.6415, 0.9786, 0.8009], ["Y", 0.3494, 0.3381, 0.9311], ["Y", 0.4239, 0.7408, 0.7349], ["Y", 0.8419, 0.0256, 0.9365], ["Y", 0.4101, 0.858, 0.8659], ["O", 0.5936, 0.408, 0.7118], ["Y", 0.6434, 0.1719, 0.9293], ["O", 0.7509, 0.8748, 0.8209], ["O", 0.3151, 0.9853, 0.8597], ["O", 0.8606, 0.2193, 0.8215], ["Y", 0.0064, 0.1887, 0.6734], ["O", 0.847, 0.6639, 0.9642], ["O", 0.5225, 0.0923, 0.7761], ["Ge", 0.8358, 0.5133, 0.9489], ["O", 0.3849, 0.868, 0.8161], ["O", 0.3435, 0.5045, 0.7014], ["O", 0.3595, 0.6774, 0.6488], ["O", 0.8031, 0.1474, 0.6511], ["Ge", 0.9283, 0.2397, 0.7868], ["O", 0.608, 0.7243, 0.7171], ["O", 0.8777, 0.6046, 0.7616], ["Y", 0.1674, 0.5196, 0.9327], ["O", 0.662, 0.2958, 0.6515], ["O", 0.0099, 0.4175, 0.8868], ["Y", 0.0821, 0.7264, 0.735]]}, "definitions": "The barrier for holes is the channel's valence edge less the insulator's, and that for electrons is the insulator's conduction edge less the channel's. By our own rule, the glass's valence edge passes over one filled level for every 20 anions, which in oxides usually puts it 0.2 to 0.7 eV under the highest, and with nitrogen can put it further. Its conduction edge passes over up to as many empty levels that are spread over fewer than ten atoms.", "run_times": ["r²SCAN and HSE06 on the channel's crystal (4 atoms): 11 s on 16 vCPUs (Intel Xeon).", "melt, quench and vibrations of the glass with PET-MAD, 6 runs (106 atoms): 1,936 to 2,156 s each on 4 vCPUs (AMD EPYC).", "r²SCAN relaxation of the glass in the DFT code, 6 runs (106 atoms): 194 to 884 s each on 16 vCPUs (Intel Xeon).", "levels of the glass in the DFT code, once with HSE06 and twice with dielectric-dependent PBE0, 6 runs (106 atoms): 244 to 779 s each on 16 vCPUs (AMD EPYC, Intel Xeon).", "melt and quench of the insulator on the channel with PET-MAD, 10 runs (283 atoms): 677 to 1,886 s each on 16 vCPUs (AMD EPYC, Intel Xeon).", "r²SCAN relaxation of the stack in the DFT code, 10 runs (373 atoms): 319 to 857 s each on 16 vCPUs (AMD EPYC, Intel Xeon)."]}